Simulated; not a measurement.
{"formula": "Ca4Al6O13", "space_group": "I-43m", "property": "point defect", "of": {"defect": "interstitial H"}, "method": {"name": "DD-RSH-CAM supercell at one k-point, with the atoms held where r²SCAN left them after a search in PBEsol, and corrected for its size", "program": "VASP 6.6.1, with our DFT code for the band gap and the permittivities, and pydefect 0.10.1 for the correction", "known_error": "This sort of defect wasn't checked systematically, but donors' levels deeper than 0.1 eV were 0.4 eV from measured ones on average, and anion vacancies' 0.2 eV."}, "notes": ["Charges from +1 to −1 were calculated, in a supercell of 92 atoms whose images lie 12.4 Å apart. There, at one mean-value k-point, away from Γ, VASP relaxed twelve defect structures with PBEsol, and then, with r²SCAN, the best at each charge that the defect held. A relaxation stops, often at its first step in the second functional, once it is predicted to gain under 4 meV more in the first or 8 meV in the second, and that gain is counted. One that runs out of steps may have up to 50 meV left. The size correction (after Kumagai and Oba) uses a static permittivity of 6.4.", "VASP then ran DD-RSH-CAM on four of the defect's structures and on the perfect cell, with the atoms held. Those are the states that were stable in r²SCAN or might become so, and the hybrid hasn't tested any other charge. The valence-band top is the perfect cell's highest level, moved by r²SCAN's step from its k-point to the true top, and the gap of 8.0 eV is DD-RSH-CAM's by our DFT code. DD-RSH-CAM's share of exact exchange falls from 100% at short range to 38% at long range, which is the inverse of the crystal's electronic permittivity, and is half way between at 0.4 Å.", "Only its likeliest places were calculated, so a lower one may have been missed. Only the nearest neighbours are listed, so longer bonds may be left out.", "In our tests on nine oxides of Zn, Cd or main-group metals, DD-RSH-CAM's gap was always wider than the measured one, by 0.7 eV on average. So this gap may be too wide, and levels may lie nearer one edge or both than is given.", "The remaining notes are on the crystal's structure and ground state.", "The gap in r²SCAN is typically 20 to 30% too narrow, by our tests."], "caution": "The crystal's structure or ground state is in some doubt; see the notes after the results.", "values": {"host_band_gap_eV": 7.98, "stable_charges": [1, -1], "further_charges_may_be_stable": true, "transition_levels": [{"charges": "+1/-1", "above_valence_band_eV": 6.11, "below_conduction_band_eV": 1.88}]}, "structure": {"cell": {"a": 8.795}, "sites": [["Ca", "8c", 0.1538, 0.1538, 0.1538], ["Al", "12d", 0.25, 0.5, 0], ["O", "2a", 0, 0, 0], ["O", "24g", 0.1397, 0.1397, 0.4101]], "relaxed_in": "r²SCAN", "starting_structure": "a calculated one from the Materials Project"}, "ground_state": {"method": "r²SCAN", "program": "our DFT code", "energy_above_hull_meV_per_atom": 38, "magnetic_order": "none"}, "notes_on_the_results": {"notes": ["As the Fermi level rises through the gap, the defect's charge goes from +1 to −1. (+1/−1) lies 6.11 eV above the valence-band top and 1.88 eV below the conduction-band bottom. It takes more than one electron at once, but there the charge 0 lies 0.05 eV higher, so near that a negative U isn't shown.", "Counting from the valence-band top, the study from r²SCAN's energies, in HSE06's gap of 5.6 eV, has (+1/0) at 3.76 eV; (0/−1) unsettled at 4.40 eV. That puts (+1/0) 1.80 eV below HSE06's conduction-band bottom. That study's energy at a charge of 0 isn't plain r²SCAN's, whose self-interaction tends to spread a carrier. The trapped electron's energy is taken from its orbital, as calculated in the same structure without that carrier.", "At a charge of +1, it has 1 O at 0.99 Å. At a charge of −1, it has 3 Ca at 2.44 Å and 4 O at 2.49 to 2.90 Å.", "With self-interaction taken out, the study in r²SCAN traps an electron 1.80 eV from the conduction-band bottom, at a charge of 0. Methods can differ by half an eV or more on such a carrier, even on one structure.", "The remaining notes are on the crystal's structure and ground state.", "Learned potentials relaxed some other structures of this formula and put them higher, and DFT didn't calculate them, so one may still be lower."]}, "run_times": {"this_property": ["Our DFT code, r²SCAN DFPT permittivity and Born charges with their ground state (23 atoms, 3×3×3 k-mesh, further k-points of its own for the field's response): 14 s on 16 vCPUs (AMD EPYC).", "Our DFT code, RPA@r²SCAN dielectric matrix at one q-point with its ground state (23 atoms, 1 k-point, 1,419 empty bands, 150 eV screening cutoff): 22 s on 16 vCPUs (AMD EPYC).", "Our DFT code, DD-RSH-CAM single point (23 atoms, 3×3×3 k-mesh): 42 s on 16 vCPUs (AMD EPYC).", "Our DFT code, DD-RSH-CAM's screened stand-in single point with band energies (23 atoms, 3×3×3 k-mesh, bands at 1 k-point): 42 s on 16 vCPUs (AMD EPYC).", "Our DFT code, r²SCAN single point (23 atoms, 3×3×3 k-mesh): 8 s on 4 vCPUs (AMD EPYC).", "Our DFT code, HSE06 single point with band energies (23 atoms, 3×3×3 k-mesh, bands at 1 k-point): 30 s on 16 vCPUs (AMD EPYC).", "Our DFT code, r²SCAN single point with band energies (23 atoms, 4×4×4 k-mesh, bands at 4 k-points): 10 s on 4 vCPUs (AMD EPYC).", "Our DFT code, r²SCAN DFPT Γ-point phonons, permittivity and Born charges with their ground state (23 atoms, 3×3×3 k-mesh, further k-points of its own for the field's response): 35 s on 16 vCPUs (AMD EPYC).", "pydefect, finite-size charge corrections, 18 runs: 2 to 4 s each on 4 vCPUs (AMD EPYC), summing to 44 s.", "Its runs, timed or not, include those on the perfect crystal, and the semilocal search for the defect's structures."]}}